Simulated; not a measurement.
{"formula": "MnSn2S4", "space_group": "Imma", "property": "Mössbauer parameters", "of": {"nucleus": "119Sn"}, "method": {"name": "r²SCAN", "program": "dft", "known_error": "In our tests its isomer shifts missed 27 measured ones by 0.12 mm/s on average, and its splittings were typically a quarter off, and too large for tin(II)."}, "notes": ["The parameters are for atoms at rest. Velocities are for the γ ray of 23.87 keV. The splitting has the sign of eQVzz, for the excited level's tabulated quadrupole moment Q of −132 mb (Stone, IAEA, INDC(NDS)-0833, 2021). A site's number counts its element's sites in the structure's order.", "The hyperfine field rests on the calculated magnetic order, leaves out its orbital and dipolar parts, and isn't given as a value. At Sb in Pd₂MnSb it was 15% too large (Phys. Rev. C 13, OSTI 7362589).", "The isomer shift is against CaSnO₃ or SnO₂, from the density at the nucleus by a straight line that is fitted to the measured shifts of 27 sites. How well it ranks similar crystals hasn't been tested.", "Spin–orbit coupling is left out, which can move the gradients at and beside Sn. In our tests it moved some heavy elements' by next to nothing, and Bi's in Bi₂Se₃ by over half.", "The gradients are those of the magnetic state, whose order, uneven filling of the orbitals or slight distortion can give a site a gradient or an asymmetry that the structure's symmetry forbids.", "The remaining notes are on the crystal's structure and ground state.", "Without a U, r²SCAN can turn an insulating sulfide or selenide with moments into a metal, as r²SCAN did GaV₄S₈ in our tests, though most such metals had no gap in HSE06 either.", "r²SCAN can give a metal moments that are too large, or that the real one lacks, and can choose the wrong order."], "structure": {"cell": {"a": 7.44, "b": 8.644, "c": 9.772}, "sites": [["Mn", "4c", 0.25, 0.25, 0.25], ["Sn", "4a", 0, 0, 0], ["Sn", "4e", 0, 0.25, 0.6846], ["S", "8h", 0, 0.0585, 0.2609], ["S", "8i", 0.2274, 0.25, -0.0144]], "relaxed_in": "r²SCAN", "starting_structure": "a calculated one from the Alexandria database"}, "values": {"sites": {"Sn1": {"isomer_shift_mm_per_s": 2.36, "quadrupole_splitting_mm_per_s": 1.11, "Vzz_1e21_V_per_m2": -12.9, "asymmetry": 0.52, "Vzz_axis": "towards a neighbouring S", "contact_hyperfine_field_T": null}, "Sn2": {"isomer_shift_mm_per_s": 3.25, "quadrupole_splitting_mm_per_s": -0.24, "Vzz_1e21_V_per_m2": 2.92, "asymmetry": 0.05, "Vzz_axis": "along a", "contact_hyperfine_field_T": null}}, "mean_isomer_shift_mm_per_s": 2.81}, "ground_state": {"method": "r²SCAN", "program": "dft", "energy_above_hull_meV_per_atom": 112, "magnetic_order": "ferromagnetic"}, "notes_on_the_results": {"notes": ["At Sn1 the calculation gives a contact hyperfine field of −78.8 T, counted as positive along the crystal's net spin moment.", "At Sn2 the calculation gives a contact hyperfine field of −121.5 T, counted as positive along the crystal's net spin moment.", "By Löwdin's projections, Sn1's valence shell holds 1.49 s and 1.82 p electrons, of which the p orbital along the axis of Vzz holds 0.65 electrons, and the two across it 0.59 each on average; Sn2's valence shell holds 1.73 s and 1.74 p electrons, of which the p orbital along the axis of Vzz holds 0.55 electrons, and the two across it 0.60 each on average. These counts move charge from anions to cations, so they compare only between sites with like neighbours, and to about 0.03 electron. In our tests an imbalance of under 0.2 electron followed the gradient poorly. In a few test crystals an s electron was worth about +3.6 mm/s of shift, and a p electron −0.4."]}, "run_times": {"this_property": ["r²SCAN single point with electric field gradients, 2 runs (14 atoms, spin-polarised): 45 s (320 k-points) and 49 s (640 k-points) on 16 vCPUs (AMD EPYC).", "r²SCAN single point (14 atoms, 384 k-points, spin-polarised): 64 s on 16 vCPUs (AMD EPYC).", "Together these used 42 vCPU-minutes."]}}